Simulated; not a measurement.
{"conductor": "RuAl (CsCl type)", "boundary": "Σ3 (112)[1-10] symmetric tilt boundary", "disorientation_deg": 60.0, "guest": "P in place of Ru", "series": ["The resistance that guests add to the Σ3 (112)[1-10] symmetric tilt boundary of RuAl (CsCl type)", "The resistance that P adds to conductors' grain boundaries"], "method": "Landauer transmission at zero bias between two semi-infinite perfect crystals, from plane-wave PAW DFT in our DFT code, in r²SCAN, PBEsol and LAK (the meta-GGA of Lebeda, Aschebrock and Kümmel), all on one structure. The junction's potential comes from a slab of 78 atoms, with about 15 Å or more of each crystal, k-points that span 38 Å or more, a Gaussian smearing of 0.1 eV and no search for lower electronic states. Each crystal's potential comes from a bulk run of its own. The plane waves fade out smoothly around 450 eV in r²SCAN, 360 eV in PBEsol and 570 eV in LAK. The conductance per area, G, is averaged over the electrons' energies at 300 K, with the atoms at rest, and is summed over 715 inequivalent k-points in r²SCAN, which the program refined. With G₁ and G₂ the perfect crystals' ballistic conductances, the specific resistance is 1/G − (1/G₁ + 1/G₂)/2, a formula that takes the arriving electrons' directions to be randomised. 1 fΩ m² is 10⁻¹⁵ Ω m². Those sizes and methods are of the cell with 4.59 guests per nm². The clean boundary has the same cutoffs, in its own repeat.", "structure_found_by": "The clean boundary is flat, ordered and at 0 K. 1,492 trials on interatomic potentials, ranked by the learned potential PET-MAD, proposed its forms, at the crystal's own composition. r²SCAN relaxed the best in a periodic bicrystal, whose boundaries are about 14 Å apart, and this is the lowest that ended soundly, or the simplest that ties with it. It was then set between two perfect crystals at r²SCAN's lattice, which were held at the offset of that bicrystal's grains, and r²SCAN relaxed the 18 Å between them again, in a slab with about 7 Å or more of each. At 1.15 guests per nm², a learned potential proposed the guest's sites, r²SCAN relaxed 5 of them, and the lowest sound one was taken. Each denser cell starts from that site in a smaller repeat, with no new search, so it needn't be the lowest form at its coverage, and whether it would form wasn't calculated. Every cell was relaxed as a bicrystal with guests at one of its two boundaries, whose grains could part and slide, and then between perfect crystals as the clean one was. The guests are an ordered array, and not a random one. The dilute guest had no moment over 0.1 μB, so no cell has spin.", "tests": "On 15 ordered grain boundaries in 11 conductors, 25 Å of each crystal in the slab changed the resistance by at most 0.5%. Relaxing a region about 10 Å thicker around each of those boundaries changed its resistance by at most 2%. As a second code, SIESTA with TBtrans repeated 200 of our smaller ordered boundaries in PBEsol, on the same structures and by the same formula. Of those, 95 had a guest, and 183 were drawn at random. It gave no result on 2 more. Our DFT code's whole resistance differed from SIESTA's by a median 1.3%, and by at most 20%. In seven null tests, in which the guest was the host's own atom in a shaken supercell, the resistance came within 1.5% of the clean boundary's, and our margin for a real change is twice that. Without the refined run, what the guests add in the main method moved by a median 0.2% of the clean boundary's resistance, and by at most 3%, in 51 cells of 19 cases. A null test at copper's coherent twin was then 3.6% off, so without that run the margin is 7% at a boundary that reflects under a tenth.", "lab_check": "We found no usable measurement of what a known amount of an impurity adds to a boundary's resistance. On elemental metals' clean boundaries this method missed its lab check, as in earlier studies, since real polycrystals resisted up to several times as much.", "the_dilute_site": {"about": "In r²SCAN, PBEsol and RPBE, on r²SCAN's structures, scaled to each method's lattice, at a fixed length and at 0 K. A negative energy favours the boundary over the guest's lowest such site in the bulk. That form was also relaxed in a larger cell, of 432 sites, and these energies count from there. In 20 tests, twice the area moved such an energy by about 0.04 eV on average (3 to 6% of the mean size), and by 0.2 eV at most. The lab check above isn't of these energies.", "sort": "in place of Ru", "distance_from_the_boundary's_plane_A": 1.44}, "by_coverage": [{"guests_per_nm2": 1.15, "guests'_spacing_along_their_rows_and_between_those_A": [9.9, 8.8], "doubts": ["Some of these results are doubtful; see the notes after them."], "results": {"r²SCAN": {"specific_resistance_fOhm_m2": 1.0, "conductance_per_fOhm_m2": 0.5754, "perfect_crystal's_ballistic_conductance_per_fOhm_m2": 1.36, "percent_of_channels_reflected": 57.7, "program's_estimate_of_the_k_sum's_error_in_the_conductance_percent": 0.8}, "PBEsol": {"specific_resistance_fOhm_m2": 0.941, "conductance_per_fOhm_m2": 0.5975, "perfect_crystal's_ballistic_conductance_per_fOhm_m2": 1.36, "percent_of_channels_reflected": 56.2, "program's_estimate_of_the_k_sum's_error_in_the_conductance_percent": 0.9}, "LAK": {"specific_resistance_fOhm_m2": 1.08, "conductance_per_fOhm_m2": 0.552, "perfect_crystal's_ballistic_conductance_per_fOhm_m2": 1.36, "percent_of_channels_reflected": 59.5, "program's_estimate_of_the_k_sum's_error_in_the_conductance_percent": 0.7}}, "clean_boundary's_specific_resistance_fOhm_m2": {"r²SCAN": 0.655, "PBEsol": 0.622, "LAK": 0.697}, "added_resistance_fOhm_m2": {"r²SCAN": 0.348, "PBEsol": 0.319, "LAK": 0.381}, "added_as_percent_of_the_clean": {"r²SCAN": 53, "PBEsol": 51, "LAK": 55}, "agreement": "All 3 methods with a value have it raise the resistance, by 51% to 55%.", "in_r²SCAN": {"guest's_neighbours_within_1.25_times_its_shortest_bonds_A": {"Ru": [2.47, 2.6, 2.6, 2.81], "Al": [2.56, 2.59, 2.72, 2.73, 2.73, 2.73, 2.73]}, "widening_over_the_clean_boundary_A": -0.01, "grains'_slide_from_the_start_A": 0.07, "largest_change_in_a_distance_under_3.5_A_from_the_start_A": 0.05, "guest's_Bader_charge_e": -1.13}, "notes_on_the_results": {"doubts": ["In r²SCAN and PBEsol and LAK this cell or the clean one lacks the second, refined self-consistent run, so their difference is less sure."]}}, {"guests_per_nm2": 2.29, "guests'_spacing_along_their_rows_and_between_those_A": [6.7, 6.5], "doubts": ["Some of these results are doubtful; see the notes after them."], "results": {"r²SCAN": {"specific_resistance_fOhm_m2": 1.3, "conductance_per_fOhm_m2": 0.4929, "perfect_crystal's_ballistic_conductance_per_fOhm_m2": 1.37, "percent_of_channels_reflected": 64.0, "program's_estimate_of_the_k_sum's_error_in_the_conductance_percent": 0.7}, "PBEsol": {"specific_resistance_fOhm_m2": 1.25, "conductance_per_fOhm_m2": 0.5038, "perfect_crystal's_ballistic_conductance_per_fOhm_m2": 1.37, "percent_of_channels_reflected": 63.2, "program's_estimate_of_the_k_sum's_error_in_the_conductance_percent": 0.8}, "LAK": {"specific_resistance_fOhm_m2": 1.36, "conductance_per_fOhm_m2": 0.4789, "perfect_crystal's_ballistic_conductance_per_fOhm_m2": 1.37, "percent_of_channels_reflected": 64.9, "program's_estimate_of_the_k_sum's_error_in_the_conductance_percent": 0.7}}, "clean_boundary's_specific_resistance_fOhm_m2": {"r²SCAN": 0.655, "PBEsol": 0.622, "LAK": 0.697}, "added_resistance_fOhm_m2": {"r²SCAN": 0.642, "PBEsol": 0.631, "LAK": 0.659}, "added_as_percent_of_the_clean": {"r²SCAN": 98, "PBEsol": 101, "LAK": 95}, "agreement": "All 3 methods with a value have it raise the resistance, by 95% to 101%.", "in_r²SCAN": {"guest's_neighbours_within_1.25_times_its_shortest_bonds_A": {"Ru": [2.37, 2.51, 2.63, 2.87], "Al": [2.48, 2.56, 2.63, 2.74, 2.76, 2.98]}, "widening_over_the_clean_boundary_A": -0.02, "grains'_slide_from_the_start_A": 0.15, "largest_change_in_a_distance_under_3.5_A_from_the_start_A": 0.77, "guest's_Bader_charge_e": -1.09}, "notes_on_the_results": {"doubts": ["From its start at the searched site the grains slid by 0.1 Å, and neighbours' distances changed by up to 0.8 Å. So the boundary has changed its form, and the added resistance includes that.", "In r²SCAN and PBEsol and LAK this cell or the clean one lacks the second, refined self-consistent run, so their difference is less sure."]}}, {"guests_per_nm2": 4.59, "guests'_spacing_along_their_rows_and_between_those_A": [4.2, 5.2], "doubts": ["Some of these results are doubtful; see the notes after them."], "results": {"r²SCAN": {"specific_resistance_fOhm_m2": 2.16, "conductance_per_fOhm_m2": 0.3455, "perfect_crystal's_ballistic_conductance_per_fOhm_m2": 1.37, "percent_of_channels_reflected": 74.7, "program's_estimate_of_the_k_sum's_error_in_the_conductance_percent": 0.8}, "PBEsol": {"specific_resistance_fOhm_m2": 2.06, "conductance_per_fOhm_m2": 0.3576, "perfect_crystal's_ballistic_conductance_per_fOhm_m2": 1.37, "percent_of_channels_reflected": 73.8, "program's_estimate_of_the_k_sum's_error_in_the_conductance_percent": 0.8}, "LAK": {"specific_resistance_fOhm_m2": 2.27, "conductance_per_fOhm_m2": 0.3334, "perfect_crystal's_ballistic_conductance_per_fOhm_m2": 1.36, "percent_of_channels_reflected": 75.6, "program's_estimate_of_the_k_sum's_error_in_the_conductance_percent": 0.8}}, "clean_boundary's_specific_resistance_fOhm_m2": {"r²SCAN": 0.655, "PBEsol": 0.622, "LAK": 0.697}, "added_resistance_fOhm_m2": {"r²SCAN": 1.51, "PBEsol": 1.44, "LAK": 1.57}, "added_as_percent_of_the_clean": {"r²SCAN": 230, "PBEsol": 232, "LAK": 225}, "agreement": "All 3 methods with a value have it raise the resistance, by 225% to 232%.", "in_r²SCAN": {"guest's_neighbours_within_1.25_times_its_shortest_bonds_A": {"Ru": [2.3, 2.32, 2.35, 2.35], "Al": [2.65, 2.75, 2.76, 2.78, 2.83]}, "widening_over_the_clean_boundary_A": 0.09, "grains'_slide_from_the_start_A": 1.64, "largest_change_in_a_distance_under_3.5_A_from_the_start_A": 1.37, "guest's_Bader_charge_e": "left out, as the program doubted its basins"}, "notes_on_the_results": {"doubts": ["From its start at the searched site the grains slid by 1.6 Å, and neighbours' distances changed by up to 1.4 Å. So the boundary has changed its form, and the added resistance includes that.", "In r²SCAN and PBEsol and LAK this cell or the clean one lacks the second, refined self-consistent run, so their difference is less sure."]}}], "the_boundary": {"about": "In r²SCAN, for the clean boundary in the periodic bicrystal. A bond joins unlike atoms within 3.23 Å. An atom is disturbed if its neighbours lie, as a root mean square, over a tenth of the shortest bond from their places in either grain.", "lattice_constants_A": [2.983, 2.983, 2.983], "energy_J_m2": 0.633, "excess_volume_A3_per_A2": 0.14, "repeat's_area_A2": 21.8, "the_boundary's_plane_is": "a mirror", "disturbed_atoms_per_nm2": 27.5, "net_bonds_missing_per_nm2": 9.2, "shortest_distances_A": {"bicrystal": {"Al–Al": 2.72, "Al–Ru": 2.53, "Ru–Ru": 2.51}, "bulk": {"Al–Al": 2.98, "Al–Ru": 2.58, "Ru–Ru": 2.98}}}, "structure_at_4.59_guests_per_nm2": {"guest's_place_among_the_atoms_between_counted_from_0": 13, "repeat_in_the_plane_A": [[4.2186, 0.0, 0.0], [0.0, 5.1668, 0.0]], "lower_crystal": {"fills_the_heights_below_A": 4.309, "vectors_A": [[4.2186, 0.0, 0.0], [0.0, 5.1668, 0.0], [-2.1093, 1.7223, 1.2178]], "atoms_A": [["Ru", 3.138, 1.777, 6.136], ["Al", 3.138, 2.638, 8.572]]}, "atoms_between_A": [["Al", 1.029, 2.633, 4.919], ["Ru", 1.028, 0.052, 4.914], ["Al", 3.139, 4.358, 6.139], ["Ru", 3.137, 1.772, 6.138], ["Ru", 1.031, 3.496, 7.342], ["Al", 1.025, 0.9, 7.347], ["Al", 3.151, 2.655, 8.578], ["Ru", 3.132, 0.045, 8.598], ["Ru", 1.051, 1.816, 9.775], ["Al", 1.009, 4.368, 9.783], ["Al", 3.196, 0.924, 10.901], ["Ru", 3.051, 3.505, 11.243], ["Al", 1.088, 2.177, 12.158], ["P", 1.659, 4.703, 12.71], ["Ru", 3.754, 0.218, 13.439], ["Al", 3.456, 2.79, 13.77], ["Ru", 1.445, 3.721, 14.775], ["Al", 1.489, 1.139, 14.981], ["Ru", 3.58, 1.958, 16.059], ["Al", 3.568, 4.543, 16.117], ["Ru", 1.463, 0.191, 17.311], ["Al", 1.475, 2.78, 17.35], ["Al", 3.572, 1.058, 18.525], ["Ru", 3.58, 3.638, 18.538], ["Al", 1.471, 4.493, 19.753], ["Ru", 1.464, 1.906, 19.766], ["Al", 3.574, 2.783, 20.97], ["Ru", 3.578, 0.198, 20.974], ["Al", 1.468, 1.056, 22.195], ["Ru", 1.466, 3.64, 22.192]], "upper_crystal": {"fills_the_heights_above_A": 22.801, "vectors_A": [[-4.2186, 0.0, 0.0], [0.0, -5.1668, 0.0], [2.1093, -1.7223, 1.2178]], "atoms_A": [["Ru", 3.576, 3.643, 18.539], ["Al", 3.576, 2.781, 20.974]]}}, "run_times": ["r²SCAN relaxation between two leads, in our DFT code (54 atoms): 11 s on one H200.", "r²SCAN relaxation of a bicrystal and its third vector, in our DFT code, 2 runs (88 to 176 atoms): 81 to 189 s each on 32 vCPUs (AMD EPYC, Intel Xeon).", "r²SCAN relaxation of a bicrystal and its third vector, in our DFT code, 2 runs (88 to 176 atoms): 8 to 10 s each on one H200.", "r²SCAN relaxation between two leads, in our DFT code, 2 runs (108 to 216 atoms): 14 to 18 s each on one H100.", "r²SCAN transmission in our DFT code, 3 runs (78 to 312 atoms): 51 to 228 s each on one H100.", "PBEsol transmission in our DFT code, 3 runs (78 to 312 atoms): 46 to 197 s each on one H100.", "LAK transmission in our DFT code, 3 runs (78 to 312 atoms): 66 to 320 s each on one H100.", "r²SCAN transmission in our DFT code (78 atoms): 172 s on 32 vCPUs (AMD EPYC).", "PBEsol transmission in our DFT code (78 atoms): 388 s on 32 vCPUs (Intel Xeon).", "LAK transmission in our DFT code (78 atoms): 343 s on 32 vCPUs (Intel Xeon).", "r²SCAN relaxation of a bicrystal and its third vector, in our DFT code, 2 runs (44 atoms): 29 to 146 s each on 16 vCPUs (AMD EPYC).", "r²SCAN relaxation between two leads, in our DFT code (54 atoms): 36 s on 32 vCPUs (AMD EPYC)."]}